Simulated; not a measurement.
{"subject": "A step of wet etching: the Ge–F bond of [GeF₄–F]⁻, attacked in water by water, with 3 further water molecules", "context": "The molecule can be a dissolved product of etching. The etchant is met in rinses and every aqueous bath. Clusters and etchants are crossed systematically, so this needn't be a workable etch, and one step's rate isn't a film's etch rate.", "cluster_smiles": "[F][Ge-:1]([F])([F])([F])[F:2]", "etchant_smiles": "[OH2:3]", "numbered_atoms": "1 is the centre, 2 leaves it, and 3 or an atom like it attacks. Protons on N, O, S and halogens are free to move, so the names are of the starting forms.", "total_charge": -1, "method": {"search": "A learned potential (OrbMol-v2), with a correction for the solvent that we fitted to DFT, searched at random for the complexes, intermediates and saddles, with protons passing directly or by way of the other molecules. It kept only paths on which the named etchant breaks the named bond, though a water may bind the centre too, and which leave the cluster's other bonds whole. So an attack by another of the molecules, on another bond or on a capping group may be faster. Most of that search ran on a quicker network that we taught to copy the potential, which then refined the lowest. All structures are closed shells, so no path by way of radicals, or of the solid's own electrons and holes, was searched.", "structures_and_vibrations": "B3LYP-D4 in PySCF, in a C-PCM continuum of water with SMD's radii (but at least 2 Å for metals), then converged the lowest candidates, followed each saddle downhill to both its ends by relaxations in short steps, and gave the vibrations, by differences of its forces. Its basis is def2-SVP on H to F, and def2-TZVP on heavier atoms without the main groups' f functions, with diffuse functions on N, chalcogens and halogens. Every structure, vibration and energy here is from DFT or beyond. ", "energies": "Final energies are single points by PySCF, in the def2-TZVPD basis with density fitting, in SMD's continuum of water at 25 °C, with SMD18's radii for Br and I and at least 2 Å for each metal. Elements past Kr have def2's scalar-relativistic core potentials, and there is no other relativity, no spin–orbit coupling and no counterpoise correction. The second continuum is C-PCM, with 1.2 times the van der Waals radii (1.32 Å for H, and at least 2.4 Å for metals) and no surface tensions. The values in a vacuum are on the same structures. There most ions with two or more negative charges don't bind their last electrons, which only the basis holds in. CCSD(T) is a composite estimate of its basis limit in a vacuum, with ωB97M-V's solvation energy added: Hartree–Fock in quadruple zeta, MP2's correlation extrapolated from triple and quadruple zeta (both by PySCF), and Psi4's DLPNO-CCSD(T) less its local MP2 in triple zeta, with its normal cut-offs, but for a tight one on pairs and looser ones on triples. The bases are jun-cc-pV(n+d)Z for H, B to F and Al to Cl, cc-pwCVnZ for the d block, and aug-cc-pwCVnZ less its highest diffuse shell for the heavier p block, with core potentials from Cu on. The d block's outer cores and the heavier p block's d shells are correlated, and other cores are frozen. On 14 small reactions of ours, the local approximation was 0.014 eV (0.6% of their mean size) from canonical CCSD(T) on average, and at most 0.04 eV (3%), and bound every complex a little too weakly.", "charges_and_bond_orders": "Charges, Wiberg's bond orders (both in intrinsic atomic orbitals) and frontier levels are ωB97M-V's in SMD. Atoms are numbered by their lines in that point's own structure, and angles are in degrees.", "free_energies": "A free energy adds to each method's energy the zero-point and thermal terms of a rigid rotor and harmonic oscillator, with Grimme's free-rotor entropy for soft modes, at 1 mol/L. Each state is the lowest arrangement that was found for it, with no symmetry number or entropy of conformers, so values are for one bond. Changes of conformer and of hydrogen bonds, the moves of protons away from an intermediate's centre or within the reactants' and products' complexes, and a metal's uptake of water are all taken to be fast.", "barriers_and_rates": "The barrier is the largest rise in free energy along the path, from the separate reactants, their complex, or any intermediate that is reached before that rise's top. B3LYP-D4, with estimated thermal terms, judges which minima off the path are so reached. But where such a minimum seemed deep enough to raise the barrier, and its way in lay within about 30 kJ/mol of that top, ωB97M-V at 25 °C settles it for all methods. Every method's barrier is along the path that is lowest by ωB97M-V, which needn't be its own lowest. Rates are Eyring's, with no tunnelling or recrossing. The continuum is that of pure water at 25 °C at every temperature, which is a rough stand-in for a hot or concentrated bath, and its own entropy is counted in the energy. Bringing molecules together costs a gas's entropy here, so a barrier from the separate reactants probably grows too fast with temperature, by roughly 15 kJ/mol in 100 K, and these rates give no reliable activation energy."}, "known_errors": "These calculations missed their check against measurements, in every method. On 31 measured rates of molecules in water, ωB97M-V's barriers are 13 kJ/mol (17%) off on average, which is over a hundredfold in rate. It orders 49 of 53 clearly different pairs of molecules' rates rightly, but its differences are about as far off as the measured ones are large. Against 19 etch rates of Si, Ge and their compounds, each taken as one site's barrier, it's 27 kJ/mol (30%) off, and orders only 16 of 21 clear pairs rightly, so it doesn't predict selectivities. Its 22 activation energies are 30 kJ/mol (51%) too low on average. No molecule tested an oxidation, fluoride's attack on Si, or any bond of Si or Ge but Si–O, and nothing tested HfO₂, ZrO₂, a low-k film or any III–V compound but AlN. In our own tests, three new searches in place of the one, with an earlier and less thorough way of following them up, moved 102 barriers by 4 kJ/mol (6%) on average, 13 of them by over 10, and by at most 26. Converging and vibrating the structures again in a triple-zeta basis on every atom moved 21 smaller cases' barriers by 1.2 kJ/mol (1.4%) on average, and by at most 4. The forces leave out the grid's response. Adding it, on a finer grid, moved 34 structures' free energies by 0.3 kJ/mol on average (0.4% of a typical barrier), and by at most 3.", "separate_reactants": {"about": "The zero of every level is the cluster alone at 1 mol/L, and the etchant together with its waters at 13.8 mol/L, which is pure water's 55.3 shared among such clusters, each in the continuum.", "cluster": {"centre": "Ge2", "centre's_charge": 1.98, "centre's_neighbours": [{"atoms": "Ge2–F6", "group": "F, which leaves", "length_ang": 1.768, "bond_order": 0.61, "charge": -0.58, "hydrogen_bonds_accepted": 0}, {"atoms": "Ge2–F1", "group": "F", "length_ang": 1.768, "bond_order": 0.61, "charge": -0.58, "hydrogen_bonds_accepted": 0, "angle_from_the_leaving_atom": 120}, {"atoms": "Ge2–F3", "group": "F", "length_ang": 1.801, "bond_order": 0.56, "charge": -0.61, "hydrogen_bonds_accepted": 0, "angle_from_the_leaving_atom": 90}, {"atoms": "Ge2–F4", "group": "F", "length_ang": 1.801, "bond_order": 0.56, "charge": -0.61, "hydrogen_bonds_accepted": 0, "angle_from_the_leaving_atom": 90}, {"atoms": "Ge2–F5", "group": "F", "length_ang": 1.768, "bond_order": 0.61, "charge": -0.58, "hydrogen_bonds_accepted": 0, "angle_from_the_leaving_atom": 120}], "highest_filled_eV": -12.819, "lowest_empty_eV": 0.613}, "etchant_with_its_waters": {"molecules": "4 H₂O", "highest_filled_eV": -11.552}}, "mechanism": "associative: the centre takes a new group, and the bond breaks afterwards", "lowest_path_found": [{"point": "the reactants' complex", "molecules": "GeF₅⁻ + 4 H₂O", "free_energy_at_25_C_kJ_per_mol": {"ωB97M-V": 21.6, "PBE0-D3(BJ)": 20.8, "r²SCAN-D4": 17.2, "LC-ωPBE-D3(BJ)": 26.4, "ωB97M-V in C-PCM": 27.9}, "energy_without_thermal_terms_by_ωB97M-V_kJ_per_mol": -25.6, "centre": "Ge2", "centre's_charge": 1.97, "centre's_neighbours": [{"atoms": "Ge2–F6", "group": "F, which leaves", "length_ang": 1.762, "bond_order": 0.63, "charge": -0.57, "hydrogen_bonds_accepted": 0}, {"atoms": "Ge2–F1", "group": "F", "length_ang": 1.793, "bond_order": 0.58, "charge": -0.6, "hydrogen_bonds_accepted": 0, "angle_from_the_leaving_atom": 91}, {"atoms": "Ge2–F3", "group": "F", "length_ang": 1.809, "bond_order": 0.55, "charge": -0.59, "hydrogen_bonds_accepted": 1, "angle_from_the_leaving_atom": 90}, {"atoms": "Ge2–F4", "group": "F", "length_ang": 1.772, "bond_order": 0.6, "charge": -0.56, "hydrogen_bonds_accepted": 1, "angle_from_the_leaving_atom": 119}, {"atoms": "Ge2–F5", "group": "F", "length_ang": 1.771, "bond_order": 0.6, "charge": -0.56, "hydrogen_bonds_accepted": 1, "angle_from_the_leaving_atom": 120}]}, {"point": "saddle 1", "what": "Between the two ends of its descents, Ge2–O8 forms.", "unstable_mode_per_cm": "56i", "that_mode_mostly_changes": ["Ge2–O8"], "free_energy_at_25_C_kJ_per_mol": {"ωB97M-V": 29.0, "PBE0-D3(BJ)": 31.6, "r²SCAN-D4": 25.5, "LC-ωPBE-D3(BJ)": 33.8, "ωB97M-V in C-PCM": 31.7}, "energy_without_thermal_terms_by_ωB97M-V_kJ_per_mol": -17.2, "centre": "Ge2", "centre's_charge": 1.96, "centre's_neighbours": [{"atoms": "Ge2–F6", "group": "F, which leaves", "length_ang": 1.768, "bond_order": 0.61, "charge": -0.58, "hydrogen_bonds_accepted": 0}, {"atoms": "Ge2–F1", "group": "F", "length_ang": 1.762, "bond_order": 0.61, "charge": -0.58, "hydrogen_bonds_accepted": 0, "angle_from_the_leaving_atom": 112}, {"atoms": "Ge2–F3", "group": "F", "length_ang": 1.815, "bond_order": 0.54, "charge": -0.59, "hydrogen_bonds_accepted": 1, "angle_from_the_leaving_atom": 88}, {"atoms": "Ge2–F4", "group": "F", "length_ang": 1.77, "bond_order": 0.61, "charge": -0.58, "hydrogen_bonds_accepted": 0, "angle_from_the_leaving_atom": 135}, {"atoms": "Ge2–F5", "group": "F", "length_ang": 1.796, "bond_order": 0.57, "charge": -0.61, "hydrogen_bonds_accepted": 0, "angle_from_the_leaving_atom": 89}, {"atoms": "Ge2–O8", "group": "OH₂", "length_ang": 3.286, "bond_order": 0, "charge": -0.78, "hydrogen_bonds_accepted": 1, "angle_from_the_leaving_atom": 67}]}, {"point": "intermediate 1", "what": "an adduct", "molecules": "GeH₂OF₅⁻ + 3 H₂O", "free_energy_at_25_C_kJ_per_mol": {"ωB97M-V": -28.3, "PBE0-D3(BJ)": -22.2, "r²SCAN-D4": -35.2, "LC-ωPBE-D3(BJ)": -23.0, "ωB97M-V in C-PCM": -22.7}, "energy_without_thermal_terms_by_ωB97M-V_kJ_per_mol": -78.5, "centre": "Ge2", "centre's_charge": 1.88, "centre's_neighbours": [{"atoms": "Ge2–F6", "group": "F, which leaves", "length_ang": 1.831, "bond_order": 0.51, "charge": -0.62, "hydrogen_bonds_accepted": 1}, {"atoms": "Ge2–F1", "group": "F", "length_ang": 1.813, "bond_order": 0.53, "charge": -0.63, "hydrogen_bonds_accepted": 0, "angle_from_the_leaving_atom": 175}, {"atoms": "Ge2–F3", "group": "F", "length_ang": 1.81, "bond_order": 0.55, "charge": -0.62, "hydrogen_bonds_accepted": 0, "angle_from_the_leaving_atom": 92}, {"atoms": "Ge2–F4", "group": "F", "length_ang": 1.815, "bond_order": 0.53, "charge": -0.63, "hydrogen_bonds_accepted": 0, "angle_from_the_leaving_atom": 90}, {"atoms": "Ge2–F5", "group": "F", "length_ang": 1.844, "bond_order": 0.49, "charge": -0.6, "hydrogen_bonds_accepted": 1, "angle_from_the_leaving_atom": 89}, {"atoms": "Ge2–O7", "group": "OH₂", "length_ang": 1.967, "bond_order": 0.44, "charge": -0.7, "hydrogen_bonds_accepted": 0, "angle_from_the_leaving_atom": 88}]}, {"point": "saddle 2", "what": "Between the two ends of its descents, H15 moves from O9 to O7.", "unstable_mode_per_cm": "421i", "that_mode_mostly_changes": ["O9–H15", "O7–H15"], "free_energy_at_25_C_kJ_per_mol": {"ωB97M-V": -18.6, "PBE0-D3(BJ)": -18.2, "r²SCAN-D4": -32.3, "LC-ωPBE-D3(BJ)": -16.1, "ωB97M-V in C-PCM": -10.0}, "energy_without_thermal_terms_by_ωB97M-V_kJ_per_mol": -65.3, "note": "By ωB97M-V, with the thermal terms, it lies under a neighbouring minimum, and so is no barrier from that side.", "centre": "Ge2", "centre's_charge": 1.87, "centre's_neighbours": [{"atoms": "Ge2–F6", "group": "F, which leaves", "length_ang": 1.852, "bond_order": 0.48, "charge": -0.61, "hydrogen_bonds_accepted": 1}, {"atoms": "Ge2–F1", "group": "F", "length_ang": 1.826, "bond_order": 0.52, "charge": -0.64, "hydrogen_bonds_accepted": 0, "angle_from_the_leaving_atom": 90}, {"atoms": "Ge2–F3", "group": "F", "length_ang": 1.843, "bond_order": 0.49, "charge": -0.6, "hydrogen_bonds_accepted": 1, "angle_from_the_leaving_atom": 89}, {"atoms": "Ge2–F4", "group": "F", "length_ang": 1.818, "bond_order": 0.54, "charge": -0.63, "hydrogen_bonds_accepted": 0, "angle_from_the_leaving_atom": 89}, {"atoms": "Ge2–F5", "group": "F", "length_ang": 1.824, "bond_order": 0.52, "charge": -0.64, "hydrogen_bonds_accepted": 0, "angle_from_the_leaving_atom": 178}, {"atoms": "Ge2–O9", "group": "OH", "length_ang": 1.907, "bond_order": 0.52, "charge": -0.78, "hydrogen_bonds_accepted": 1, "angle_from_the_leaving_atom": 91}], "other_changing_bonds": [{"atoms": "O7–H15", "length_ang": 1.171, "bond_order": 0.46}, {"atoms": "O9–H15", "length_ang": 1.249, "bond_order": 0.38}]}, {"point": "intermediate 2", "what": "an adduct", "molecules": "GeHOF₅²⁻ + H₃O⁺ + 2 H₂O", "free_energy_at_25_C_kJ_per_mol": {"ωB97M-V": -8.7, "PBE0-D3(BJ)": -7.8, "r²SCAN-D4": -21.8, "LC-ωPBE-D3(BJ)": -5.7, "ωB97M-V in C-PCM": 1.7}, "energy_without_thermal_terms_by_ωB97M-V_kJ_per_mol": -64.0, "centre": "Ge2", "centre's_charge": 1.86, "centre's_neighbours": [{"atoms": "Ge2–F6", "group": "F, which leaves", "length_ang": 1.861, "bond_order": 0.47, "charge": -0.61, "hydrogen_bonds_accepted": 1}, {"atoms": "Ge2–F1", "group": "F", "length_ang": 1.83, "bond_order": 0.51, "charge": -0.64, "hydrogen_bonds_accepted": 0, "angle_from_the_leaving_atom": 90}, {"atoms": "Ge2–F3", "group": "F", "length_ang": 1.824, "bond_order": 0.53, "charge": -0.63, "hydrogen_bonds_accepted": 0, "angle_from_the_leaving_atom": 88}, {"atoms": "Ge2–F4", "group": "F", "length_ang": 1.829, "bond_order": 0.52, "charge": -0.64, "hydrogen_bonds_accepted": 0, "angle_from_the_leaving_atom": 177}, {"atoms": "Ge2–F5", "group": "F", "length_ang": 1.849, "bond_order": 0.48, "charge": -0.61, "hydrogen_bonds_accepted": 1, "angle_from_the_leaving_atom": 89}, {"atoms": "Ge2–O9", "group": "OH", "length_ang": 1.884, "bond_order": 0.56, "charge": -0.82, "hydrogen_bonds_accepted": 1, "angle_from_the_leaving_atom": 91}]}, {"point": "saddle 3", "what": "Between the two ends of its descents, Ge2–F6 breaks and H14 moves from O8 to F6.", "unstable_mode_per_cm": "69i", "that_mode_mostly_changes": ["Ge2–F6"], "free_energy_at_25_C_kJ_per_mol": {"ωB97M-V": 33.3, "PBE0-D3(BJ)": 32.8, "r²SCAN-D4": 25.8, "LC-ωPBE-D3(BJ)": 36.5, "ωB97M-V in C-PCM": 35.2}, "energy_without_thermal_terms_by_ωB97M-V_kJ_per_mol": -13.8, "centre": "Ge2", "centre's_charge": 1.89, "centre's_neighbours": [{"atoms": "Ge2–F6", "group": "FH, which leaves", "length_ang": 2.867, "bond_order": 0.06, "charge": -0.58, "hydrogen_bonds_accepted": 0}, {"atoms": "Ge2–F1", "group": "F", "length_ang": 1.78, "bond_order": 0.6, "charge": -0.59, "hydrogen_bonds_accepted": 0, "angle_from_the_leaving_atom": 72}, {"atoms": "Ge2–F3", "group": "F", "length_ang": 1.814, "bond_order": 0.54, "charge": -0.62, "hydrogen_bonds_accepted": 0, "angle_from_the_leaving_atom": 80}, {"atoms": "Ge2–F4", "group": "F", "length_ang": 1.774, "bond_order": 0.59, "charge": -0.6, "hydrogen_bonds_accepted": 0, "angle_from_the_leaving_atom": 173}, {"atoms": "Ge2–F5", "group": "F", "length_ang": 1.83, "bond_order": 0.51, "charge": -0.59, "hydrogen_bonds_accepted": 1, "angle_from_the_leaving_atom": 92}, {"atoms": "Ge2–O10", "group": "OH", "length_ang": 1.797, "bond_order": 0.72, "charge": -0.84, "hydrogen_bonds_accepted": 1, "angle_from_the_leaving_atom": 76}], "other_changing_bonds": [{"atoms": "F6–H14", "length_ang": 1.027, "bond_order": 0.54}, {"atoms": "O8–H14", "length_ang": 1.387, "bond_order": 0.28}]}, {"point": "the products' complex", "molecules": "GeH₃O₂F₄⁻ + HF + 2 H₂O", "free_energy_at_25_C_kJ_per_mol": {"ωB97M-V": -2.8, "PBE0-D3(BJ)": -0.8, "r²SCAN-D4": -12.5, "LC-ωPBE-D3(BJ)": -0.7, "ωB97M-V in C-PCM": 0.8}, "energy_without_thermal_terms_by_ωB97M-V_kJ_per_mol": -50.3, "centre": "Ge2", "centre's_charge": 1.85, "centre's_neighbours": [{"atoms": "Ge2–F6", "group": "FH, which leaves", "length_ang": 3.78, "bond_order": 0, "charge": -0.59, "hydrogen_bonds_accepted": 1}, {"atoms": "Ge2–F1", "group": "F", "length_ang": 1.812, "bond_order": 0.53, "charge": -0.63, "hydrogen_bonds_accepted": 0}, {"atoms": "Ge2–F3", "group": "F", "length_ang": 1.841, "bond_order": 0.5, "charge": -0.62, "hydrogen_bonds_accepted": 1}, {"atoms": "Ge2–F4", "group": "F", "length_ang": 1.816, "bond_order": 0.54, "charge": -0.63, "hydrogen_bonds_accepted": 0}, {"atoms": "Ge2–F5", "group": "F", "length_ang": 1.817, "bond_order": 0.54, "charge": -0.63, "hydrogen_bonds_accepted": 0}, {"atoms": "Ge2–O7", "group": "OH₂", "length_ang": 1.99, "bond_order": 0.42, "charge": -0.7, "hydrogen_bonds_accepted": 0}, {"atoms": "Ge2–O10", "group": "OH", "length_ang": 1.886, "bond_order": 0.55, "charge": -0.8, "hydrogen_bonds_accepted": 1}]}], "barrier": {"at_25_C_kJ_per_mol": {"ωB97M-V": 61.6, "PBE0-D3(BJ)": 55.0, "r²SCAN-D4": 61.0, "LC-ωPBE-D3(BJ)": 59.4, "ωB97M-V in C-PCM": 57.9}, "range_over_the_methods_kJ_per_mol": 6.6, "that_range_as_percent_of_ωB97M-V's_barrier": 11, "by_ωB97M-V_it_runs": "from intermediate 1 to saddle 3", "its_parts_by_ωB97M-V_kJ_per_mol": {"energy_in_a_vacuum": 12.1, "the_continuum": 52.6, "zero_point_energy": -4.5, "thermal_enthalpy": -1.7, "minus_T_times_entropy": 3.1}, "the_same_rise_by_the_structures'_B3LYP-D4_kJ_per_mol": 54.6}, "rates": [{"celsius": 25, "barrier_by_ωB97M-V_kJ_per_mol": 61.6, "log10_of_the_rate_per_second_in_pure_water": {"ωB97M-V": 2.0, "PBE0-D3(BJ)": 3.2, "r²SCAN-D4": 2.1, "LC-ωPBE-D3(BJ)": 2.4, "ωB97M-V in C-PCM": 2.7}}, {"celsius": 80, "barrier_by_ωB97M-V_kJ_per_mol": 62.4, "log10_of_the_rate_per_second_in_pure_water": {"ωB97M-V": 3.6, "PBE0-D3(BJ)": 4.6, "r²SCAN-D4": 3.7, "LC-ωPBE-D3(BJ)": 4.0, "ωB97M-V in C-PCM": 4.2}}, {"celsius": 160, "barrier_by_ωB97M-V_kJ_per_mol": 63.8, "log10_of_the_rate_per_second_in_pure_water": {"ωB97M-V": 5.3, "PBE0-D3(BJ)": 6.1, "r²SCAN-D4": 5.3, "LC-ωPBE-D3(BJ)": 5.5, "ωB97M-V in C-PCM": 5.7}}], "net_reaction": {"about": "That bond's reaction with the neutral reagent, between separate molecules in the continuum with no explicit water, each at 1 mol/L but for water, which is pure. Against eight measured equilibria, ωB97M-V's net reactions are 28 kJ/mol (109%) too favourable for the four in which HF replaces a borate's OH, and 6 (47%) off on average for the rest. Against the NBS tables (Wagman et al., J. Phys. Chem. Ref. Data 11, Suppl. 2, 1982), ωB97M-V in SMD hydrates a lone HF 14 kJ/mol (43%) too weakly, and a water 4 kJ/mol (16%) too strongly, which by itself makes the side with HF too high.", "smiles": "O + [F][Ge-]([F])([F])([F])[F] >> F + [OH][Ge-]([F])([F])([F])[F]", "free_energy_at_25_C_kJ_per_mol": {"ωB97M-V": 22.4, "PBE0-D3(BJ)": 22.0, "r²SCAN-D4": 25.1, "LC-ωPBE-D3(BJ)": 22.8, "CCSD(T)": 19.6, "ωB97M-V in C-PCM": 20.6}, "energy_without_thermal_terms_by_ωB97M-V_kJ_per_mol": 29.1}, "other_saddles_or_held_points": {"about": "These are the structures' own B3LYP-D4 energies, with no thermal terms, above the reactants' complex. None is on the paths above.", "list": [{"between": ["the products' complex", "intermediate 1"], "is_a_saddle": true, "energy_kJ_per_mol": 12.3, "changing_bonds_ang": ["Ge–F 2.72", "F–H 1.05", "O–H 1.33"]}, {"between": ["intermediate 1", "a side reaction's product"], "is_a_saddle": true, "energy_kJ_per_mol": 19.6, "changing_bonds_ang": ["Ge–F 2.77", "F–H 0.99", "O–H 1.49"]}, {"between": ["intermediate 2", "a side reaction's product"], "is_a_saddle": true, "energy_kJ_per_mol": 21.4, "changing_bonds_ang": ["Ge–F 2.88", "F–H 0.98", "O–H 1.50"]}, {"between": ["the products' complex", "an adduct"], "is_a_saddle": true, "energy_kJ_per_mol": 27.6, "changing_bonds_ang": ["Ge–F 2.41"]}]}, "starts_in_the_search": 9271, "series": ["[MF₄–F]⁻, in which what changes is the element M", "[GeF₄–F]⁻ with each etchant"], "structures_ang": {"the separate cluster": ["F 0.041 0.384 -1.724", "Ge 0.000 0.000 0.001", "F -0.910 -1.513 -0.354", "F 0.907 1.513 0.363", "F 1.306 -0.955 0.715", "F -1.343 0.570 0.999"], "the reactants' complex": ["F -2.998 -0.366 -2.150", "Ge -1.207 -0.285 -2.104", "F 0.597 -0.196 -2.030", "F -1.182 -1.513 -0.827", "F -1.293 1.439 -1.707", "F -1.110 -0.788 -3.790", "O 2.108 0.811 0.131", "O -0.915 -0.545 1.893", "O -0.263 1.992 0.966", "O 1.778 -1.124 2.096", "H 2.090 0.082 0.795", "H 0.636 1.681 0.697", "H -0.766 0.393 1.619", "H 0.795 -1.013 2.085", "H -1.139 -0.994 1.060", "H -0.749 2.032 0.125", "H 1.684 0.430 -0.661", "H 1.932 -2.035 1.803"], "saddle 1": ["F -1.360 0.778 -3.828", "Ge -1.241 0.224 -2.160", "F 0.225 -0.785 -2.515", "F -2.143 -1.274 -1.888", "F -2.677 1.165 -1.631", "F -0.215 1.275 -1.174", "O 2.478 0.370 1.058", "O -1.250 -0.563 1.030", "O 0.234 1.392 2.269", "O 1.041 -1.726 0.025", "H 3.148 0.029 1.670", "H 1.094 1.108 1.869", "H -0.808 0.169 1.527", "H 0.185 -1.415 0.409", "H -1.766 -1.049 1.690", "H 0.066 2.274 1.905", "H 2.045 -0.433 0.671", "H 0.942 -1.539 -0.926"], "intermediate 1": ["F -0.447 -1.565 -1.515", "Ge -0.890 0.190 -1.404", "F -2.537 -0.088 -2.101", "F -0.187 0.506 -3.047", "F -1.549 -0.087 0.295", "F -1.213 1.980 -1.194", "O 0.891 0.503 -0.630", "O 0.756 2.901 0.501", "O -0.589 -1.990 1.965", "O 1.840 -1.342 0.932", "H 0.948 1.367 -0.125", "H -1.036 -1.359 1.359", "H 0.561 2.891 1.451", "H -0.114 2.971 0.064", "H 1.016 -1.703 1.350", "H -0.927 -2.863 1.714", "H 2.215 -2.076 0.422", "H 1.261 -0.235 -0.035"], "saddle 2": ["F -2.290 1.182 1.893", "Ge -1.727 0.855 0.187", "F -1.100 0.474 -1.504", "F -2.323 2.477 -0.381", "F -3.338 0.109 -0.234", "F -0.097 1.644 0.577", "O 1.181 -1.552 0.216", "O 2.364 0.671 1.025", "O -1.072 -0.847 0.745", "O 0.848 -1.174 -2.378", "H 1.196 -1.484 -0.786", "H 1.758 -0.799 0.547", "H 1.497 1.129 0.943", "H 2.588 0.710 1.967", "H 0.094 -1.217 0.494", "H -1.254 -0.988 1.688", "H 0.135 -0.527 -2.177", "H 1.540 -0.662 -2.824"], "intermediate 2": ["F -3.106 0.902 0.798", "Ge -1.518 0.078 1.181", "F -1.626 0.610 2.922", "F -2.384 -1.474 1.616", "F 0.107 -0.729 1.536", "F -0.615 1.665 0.822", "O 2.025 -1.771 -0.024", "O 1.315 2.128 -0.967", "O -1.354 -0.467 -0.615", "O 0.818 -0.281 -1.780", "H 1.346 -1.510 0.640", "H 1.911 -2.726 -0.150", "H 2.168 2.237 -0.518", "H 0.645 2.051 -0.247", "H -2.093 -0.117 -1.135", "H -0.152 -0.352 -1.317", "H 1.387 -0.905 -1.217", "H 1.125 0.662 -1.547"], "saddle 3": ["F 0.070 -1.960 -1.804", "Ge 1.309 -1.311 -0.702", "F 2.369 -1.001 -2.142", "F 2.208 -2.749 -0.182", "F 0.073 -1.474 0.637", "F -0.100 0.900 -1.863", "O -2.566 -0.763 0.587", "O -1.507 1.668 -0.060", "O 0.500 1.828 1.751", "O 1.952 0.129 0.158", "H -3.028 -1.179 -0.156", "H -1.665 -1.150 0.574", "H -2.016 0.853 0.186", "H -0.707 1.244 -1.110", "H 0.311 1.388 2.594", "H -0.857 1.791 0.682", "H 1.058 1.189 1.245", "H 2.596 0.598 -0.397"], "the products' complex": ["F -1.482 -1.758 0.449", "Ge 0.170 -1.206 0.950", "F 1.809 -0.490 1.382", "F 0.754 -2.899 1.256", "F -0.353 -1.061 2.685", "F -0.693 -0.800 -2.707", "O -0.488 0.658 0.719", "O 1.709 2.152 0.594", "O -2.068 1.068 -1.333", "O 0.711 -1.289 -0.854", "H 1.587 -0.890 -0.976", "H 2.166 1.373 0.966", "H 0.255 1.325 0.643", "H 1.787 2.841 1.272", "H -1.704 0.397 -1.954", "H -1.115 0.809 -0.060", "H -0.068 -1.014 -1.881", "H -2.977 0.785 -1.152"]}, "run_times": ["search by a learned potential (OrbMol-v2) plus a model of solvation, 2 runs (12 to 18 atoms): 287 to 992 s each on 16 vCPUs (AMD EPYC, Intel Xeon).", "convergence of saddles, with the descents to their ends, by B3LYP-D4 in C-PCM water, in PySCF, 7 runs (18 atoms): 392 to 901 s each on 8 vCPUs (AMD EPYC, Intel Xeon).", "relaxation of the lowest candidates by B3LYP-D4 in C-PCM water, in PySCF, 4 runs (18 atoms): 249 to 376 s each on 8 vCPUs (AMD EPYC, Intel Xeon).", "vibrations by B3LYP-D4 in C-PCM water, in PySCF, 7 runs (18 atoms): 274 to 490 s each on 16 vCPUs (AMD EPYC, Intel Xeon).", "def2-TZVPD single points in PySCF, in four functionals in SMD water, and in ωB97M-V also in C-PCM and a vacuum, 14 runs (2 to 18 atoms): 11 to 650 s each on 4 vCPUs (AMD EPYC, Intel Xeon).", "search by a learned potential (OrbMol-v2) plus a model of solvation, 4 runs (2 to 7 atoms): 10 to 29 s each on 4 vCPUs (AMD EPYC, Intel Xeon).", "relaxation of the lowest candidates by B3LYP-D4 in C-PCM water, in PySCF, 6 runs (2 to 12 atoms): 12 to 133 s each on 4 vCPUs (AMD EPYC, Intel Xeon).", "vibrations by B3LYP-D4 in C-PCM water, in PySCF, 6 runs (2 to 12 atoms): 7 to 235 s each on 4 vCPUs (AMD EPYC, Intel Xeon)."]}